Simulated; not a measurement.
{"formula": "La3Mg2Ga", "space_group": "P-3m1", "property": "relaxed structure and formation energy", "method": {"name": "r²SCAN", "program": "dft", "known_error": "On alloys and other crystals with few anions or none in our tests, it missed measured formation enthalpies by 0.05 eV per atom and volumes by 1.5% on average. Its competing phases and elements may have used any of our builds. Put on one zero, their energies agreed within 0.13 meV per atom in nine of ten, but about one magnetic run in fifty ended in another state."}, "notes": ["The hull is built from a list of measured and predicted phases of these elements, in the same method. Most of those were relaxed by a learned potential and then loosely by DFT, which in a few left the potential's cell as it was.", "The states at the Fermi level are averaged over about 0.1 eV.", "A label such as La1 counts that element's sites, in the structure's order.", "The formation energy is relative to double hcp La, hcp Mg and α-Ga."], "values": {"formation_energy_eV_per_atom": -0.283, "energy_above_hull_meV_per_atom": 43, "cohesive_energy_eV_per_atom": 3.29, "band_gap_eV": 0.0, "states_at_fermi_level_per_eV_per_atom": 1.0, "unenhanced_sommerfeld_coefficient_mJ_per_K2_per_mol_of_atoms": 2.35, "density_g_per_cm3": 5.01, "volume_Å3_per_atom": 29.57, "magnetic_order": "none", "dimensions_of_bonding": 3, "is_polar": false, "nearest_neighbours_Å": {"La–Ga": 3.33, "La–Mg": 3.33}, "neighbours": {"La1": "6 Mg at 3.33 Å, 2 Ga at 3.37 Å and 6 La at 3.97 Å", "La2": "3 Ga at 3.33 Å, 5 Mg (1 at 3.35, 1 at 3.40 and 3 at 3.48 Å) and 6 La (3 at 3.75 and 3 at 3.97 Å)", "Mg": "8 La at 3.33 to 3.48 Å", "Ga": "8 La (6 at 3.33 and 2 at 3.37 Å) [cube]"}, "shortest_distances_of_other_pairs_Å": {"Mg–Mg": 3.72, "Mg–Ga": 3.99}, "lowest_mixture_of_other_formulas": [{"formula": "La5Ga3", "space_group": "P4/ncc", "share_of_atoms": 0.444, "formation_energy_eV_per_atom": -0.557, "structure_is_from": "the Materials Project"}, {"formula": "LaMg2", "space_group": "Fd-3m", "share_of_atoms": 0.333, "formation_energy_eV_per_atom": -0.15, "structure_is_from": "the Materials Project"}, {"formula": "LaMg", "space_group": "Pm-3m", "share_of_atoms": 0.222, "formation_energy_eV_per_atom": -0.125, "structure_is_from": "the Materials Project"}], "energy_above_that_mixture_meV_per_atom": 43}, "structure": {"cell": {"a": 5.511, "c": 6.744}, "sites": [["La", "1a", 0, 0, 0], ["La", "2d", "1/3", "2/3", 0.3529], ["Mg", "2d", "1/3", "2/3", 0.8566], ["Ga", "1b", 0, 0, 0.5]], "relaxed_in": "r²SCAN", "before_relaxation": {"source": "a guess, made by putting other elements into a known structure and scaling its cell", "space_group": "P-3m1", "cell": {"a": 5.473, "c": 6.716}, "sites": [["La", "1a", 0, 0, 0], ["La", "2d", "1/3", "2/3", 0.3337], ["Mg", "2d", "1/3", "2/3", 0.849], ["Ga", "1b", 0, 0, 0.5]]}}, "notes_on_the_results": {"notes": ["DFT reaches this structure both by itself and after a learned potential has taken the relaxation's first steps. No distortion of lower symmetry was looked for, except any that an order of spins or orbitals brings, so the crystal may be unstable against one.", "Another structure of this formula, one from Alexandria in space group Cmmm, lies 11 meV per atom below the crystal. That structure has a formation energy of −0.294 eV per atom and 29.8 Å³ per atom, and is listed with 6 atoms in its primitive cell. On its own mesh of k-points, that structure's gap is zero in r²SCAN.", "No lower state came from starting with parallel or opposed spins."]}, "run_times": {"relaxation_and_ground_state": ["The learned potential PET-MAD, first guess at the structure, which DFT may not use (6 atoms): 16 s on 4 vCPUs (AMD EPYC).", "r²SCAN single point, 12 runs: from 11 s (6 atoms, 288 k-points, light settings) to 39 s (12 atoms, 144 k-points, spin-polarised, light settings) on 4 vCPUs (Intel Xeon), summing to 3.9 min.", "r²SCAN single point (12 atoms, 144 k-points, spin-polarised, light settings): 13 s on 16 vCPUs (AMD EPYC).", "r²SCAN relaxation, 2 runs (6 atoms): 19 s (100 k-points, 4 steps) and 34 s (288 k-points, 5 steps) on 4 vCPUs (Intel Xeon).", "r²SCAN single point with band energies (6 atoms, 288 k-points, bands at 131 k-points): 16 s on 4 vCPUs (Intel Xeon).", "Together these used 25 vCPU-minutes."]}}